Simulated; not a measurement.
{"series": "insertion in a surface bond, as the crystal changes (reaction: GaH(g) + H* → GaH₂*; face: (0001); cover of the other sites: H)", "what_changes": "the crystal", "about": "These values are gathered from the members' own records, and the series may have further members that aren't given here. A pair of members is compared in the methods that have both. The methods disagree on it if two put it in opposite orders, each by more than any stated margin, and it's otherwise too close to tell if one is within that margin. Signs are counted likewise. A percentage is null where the mean size is within the margin. Agreement between methods doesn't show that they're right.", "quantities": [{"quantity": "the adsorption energy, in eV", "methods_and_checks": ["Plane-wave PAW DFT on slabs in the DFT code, with no zero-point terms. A learned potential proposed the structures, r²SCAN+rVV10 converged them, and any other method is a single point on those. This sort of step hasn't been checked against measurements. Where 17 of our saddles' energies from the gas were set against experiments, mostly for small molecules on silicon and metals, r²SCAN+rVV10 was off by 0.38 eV on average (70% of their mean size), and too low in 16. On the same structures the error was 0.30 eV (55%) in rev-vdW-DF2, 0.28 eV (51%) in RPBE. RPBE has no dispersion term, so can put a state that dispersion binds, as it does a large adsorbed molecule, far too high. The methods' agreement is therefore also counted without it."], "members": [{"member": "AlN, at a surface Al atom, with one top atom in four uncovered", "r²SCAN+rVV10": -2.95, "HSE06-D3(BJ)": -2.97, "rev-vdW-DF2": -2.52, "RPBE": -2.11, "ωB97M-V": -2.61}, {"member": "GaN, at a surface Ga atom, with one top atom in four uncovered", "r²SCAN+rVV10": -2.6, "HSE06-D3(BJ)": -2.69, "rev-vdW-DF2": -2.4, "RPBE": -1.9, "ωB97M-V": -2.32}, {"member": "InN, at a surface In atom, with one top atom in four uncovered", "note": "Its own record lists a doubt. ", "r²SCAN+rVV10": -2.64, "HSE06-D3(BJ)": -2.57, "rev-vdW-DF2": -2.17, "RPBE": -1.73}], "agreement": {"margin": 0.03, "all methods but RPBE": {"on_each_member's_sign": {"agree": 3, "disagree": 0}, "on_each_pair's_order": {"agree": 2, "disagree": 1}}, "all methods": {"on_each_member's_sign": {"agree": 3, "disagree": 0}, "on_each_pair's_order": {"agree": 2, "disagree": 1}}, "HSE06-D3(BJ) against r²SCAN+rVV10": {"on_each_member's_sign": {"agree": 3, "disagree": 0}, "on_each_pair's_order": {"agree": 2, "disagree": 1}, "mean_difference": -0.0133, "mean_absolute_difference_as_percent_of_the_mean_size": 2.2, "mean_absolute_difference_in_changes_between_members_as_percent_of_their_mean_size": 45.7}, "rev-vdW-DF2 against r²SCAN+rVV10": {"on_each_member's_sign": {"agree": 3, "disagree": 0}, "on_each_pair's_order": {"agree": 2, "disagree": 1}, "mean_difference": 0.367, "mean_absolute_difference_as_percent_of_the_mean_size": 13.4, "mean_absolute_difference_in_changes_between_members_as_percent_of_their_mean_size": 77.1}, "ωB97M-V against r²SCAN+rVV10": {"on_each_member's_sign": {"agree": 2, "disagree": 0}, "on_each_pair's_order": {"agree": 1, "disagree": 0}, "mean_difference": 0.31, "mean_absolute_difference_as_percent_of_the_mean_size": 11.2, "mean_absolute_difference_in_changes_between_members_as_percent_of_their_mean_size": 17.1}, "RPBE against r²SCAN+rVV10": {"on_each_member's_sign": {"agree": 3, "disagree": 0}, "on_each_pair's_order": {"agree": 2, "disagree": 1}, "mean_difference": 0.817, "mean_absolute_difference_as_percent_of_the_mean_size": 29.9, "mean_absolute_difference_in_changes_between_members_as_percent_of_their_mean_size": 60.0}}}, {"quantity": "the reaction energy, in eV"}]}